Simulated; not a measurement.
{"series": "Defects between the atoms in GaP, at a charge of −1, as scatterers of heat", "what_changes": "the guest", "about": "These values are gathered from the members' own records, and the series may have further members that aren't given here. A pair of members is compared in the methods that have both. The methods disagree on it if two put it in opposite orders, each by more than any stated margin, and it's otherwise too close to tell if one is within that margin. Signs are counted likewise. A percentage is null where the mean size is within the margin. Agreement between methods doesn't show that they're right.", "quantities": [{"quantity": "the thermal resistivity that 1e20 defects per cm³ add at 300 K, in m K/kW", "methods_and_checks": ["Each value is from VASP's force constants in that method, our T-matrix for one defect, and phono3py's Boltzmann equation, with our own sum over the three lowest branches. HSE06 and PBEsol take part of their force constants from r²SCAN, so the three aren't independent. Scattering by free carriers is left out, and for dopants that give them the measured added resistivity is typically four times r²SCAN's. For other impurities r²SCAN's is typically off by a factor of 1.6, either way. Both missed our pass mark of 1.5. Defects nearly always lower the conductivity, so the tally of signs says little here."], "members": [{"member": "H", "r²SCAN": 16.7, "HSE06": 15.0, "PBEsol": 17.0}, {"member": "F", "r²SCAN": 11.6, "HSE06": 11.0, "PBEsol": 10.3}, {"member": "As", "r²SCAN": 27.9, "HSE06": 25.4, "PBEsol": 27.1}], "agreement": {"all methods": {"on_each_member's_sign": {"agree": 3, "disagree": 0}, "on_each_pair's_order": {"agree": 3, "disagree": 0}}, "HSE06 against r²SCAN": {"on_each_member's_sign": {"agree": 3, "disagree": 0}, "on_each_pair's_order": {"agree": 3, "disagree": 0}, "mean_difference": -1.6, "mean_absolute_difference_as_percent_of_the_mean_size": 8.5, "mean_absolute_difference_in_changes_between_members_as_percent_of_their_mean_size": 11.7}, "PBEsol against r²SCAN": {"on_each_member's_sign": {"agree": 3, "disagree": 0}, "on_each_pair's_order": {"agree": 3, "disagree": 0}, "mean_difference": -0.6, "mean_absolute_difference_as_percent_of_the_mean_size": 4.3, "mean_absolute_difference_in_changes_between_members_as_percent_of_their_mean_size": 9.8}}}, {"quantity": "the fall in the conductivity, as a mean over directions, at 300 K with 1e20 defects per cm³, in per cent", "methods_and_checks": ["Each value is from VASP's force constants in that method, our T-matrix for one defect, and phono3py's Boltzmann equation, with our own sum over the three lowest branches. HSE06 and PBEsol take part of their force constants from r²SCAN, so the three aren't independent. Scattering by free carriers is left out, and for dopants that give them the measured added resistivity is typically four times r²SCAN's. For other impurities r²SCAN's is typically off by a factor of 1.6, either way. Both missed our pass mark of 1.5. Defects nearly always lower the conductivity, so the tally of signs says little here."], "members": [{"member": "H", "r²SCAN": 63.1, "HSE06": 62.9, "PBEsol": 62.6}, {"member": "F", "r²SCAN": 54.3, "HSE06": 55.4, "PBEsol": 50.2}, {"member": "As", "r²SCAN": 74.1, "HSE06": 74.2, "PBEsol": 72.7}], "agreement": {"margin": 1.0, "all methods": {"on_each_member's_sign": {"agree": 3, "disagree": 0}, "on_each_pair's_order": {"agree": 3, "disagree": 0}}, "HSE06 against r²SCAN": {"on_each_member's_sign": {"agree": 3, "disagree": 0}, "on_each_pair's_order": {"agree": 3, "disagree": 0}, "mean_difference": 0.333, "mean_absolute_difference_as_percent_of_the_mean_size": 0.7, "mean_absolute_difference_in_changes_between_members_as_percent_of_their_mean_size": 6.6}, "PBEsol against r²SCAN": {"on_each_member's_sign": {"agree": 3, "disagree": 0}, "on_each_pair's_order": {"agree": 3, "disagree": 0}, "mean_difference": -2.0, "mean_absolute_difference_as_percent_of_the_mean_size": 3.1, "mean_absolute_difference_in_changes_between_members_as_percent_of_their_mean_size": 18.2}}}]}